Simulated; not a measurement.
{"fragment": "I", "formula": "I", "face": "HfSi(210)", "about": "Part of a network of reactions for the thermal atomic layer deposition of HfSi on itself. The slab was cut from the crystal at rev-vdW-DF2's lattice (a = 6.878, b = 3.778, c = 5.234 Å), and is 6.0 Å thick, with its lowest 42% of atoms held and Si outermost. In rev-vdW-DF2 it had the lowest surface energy of 39 endings of 9 low-index faces that aren't polar, each in its smallest cell, at chemical potentials midway between those of the film's equilibria with its two neighbouring solids. In rev-vdW-DF2's tests of this slab with Cl, CO and an adatom, a finer k-mesh than the energies' moved an energy of adsorption by up to 0.004 eV (0.2%), a wider cell (where the site was the same) by 0.009 eV (0.5%), and more held layers by 0.07 eV (4.1%), where the percentages are of those energies' mean size.", "method": "Plane-wave PAW DFT. rev-vdW-DF2 made the structures and vibrations, from starts that learned potentials proposed, and r²SCAN+rVV10, optB88-vdW and RPBE are single points on those structures. optB88-vdW is close kin to rev-vdW-DF2, so their agreement shows little, and RPBE has no dispersion, so it binds large fragments too weakly. A star marks what is adsorbed. Each fragment is alone in its cell on a clean face, where a film that grows is crowded and rough. Energies are electronic, with no zero-point energy unless they say so. The slab is Hf24Si24, with its lowest 20 atoms held, in a cell of 1.07 nm² by 22.5 Å, with a dipole correction. Its k-mesh is 2×2 shifted for structures and 3×3 for energies, which are extrapolated from a Gaussian smearing of 0.2 eV. Each energy had a search for lower electronic states. rev-vdW-DF2's also tested for a magnet, and the other methods have spin only where it found one. Free molecules and solids were relaxed in rev-vdW-DF2 too, in cells and meshes of their own, and each method has one cutoff for them and the slab. Atoms count as bonded within 1.22 times the sum of their covalent radii plus 0.1 Å, and hollows of different stacking aren't told apart. Wavenumbers are with the slab held still, so by the reduced mass the stretch of a bond to one of its atoms is too low, by up to about half where that atom is much the lighter.", "search": "The learned potential PET-MAD relaxed 32 starts, which were made by docking it at random sites. Another learned potential relaxed 48 more starts. DFT relaxed 5 of the proposed structures.", "known_errors": ["Against 9 binding energies of H, O and small molecules on Ru, Rh and Ir, derived from measurements, the mean absolute error was 0.33 eV (29% of the mean size) in rev-vdW-DF2, 0.49 (43%) in r²SCAN+rVV10, 0.33 (29%) in optB88-vdW and 0.29 (25%) in RPBE. In rev-vdW-DF2, all of them were too strong. RPBE's error is mostly that of NH₃ and two alkanes, which it binds too weakly or not at all. In rev-vdW-DF2, 7 differences between them of over 0.2 eV (0.61 on average) were 25% off, and 100% had the right sign. So rev-vdW-DF2 missed our pass mark (0.2 eV and 25%, with differences under 50% off and 85% right in sign). Trends between faces are barely tested. No measured case had a halogen, a precursor or a large ligand, or was on Mo or a compound.", "A random 75 early fragments were searched again, about three times as hard and from another seed. In rev-vdW-DF2 that found a state over 0.1 eV lower (3% of a mean formation energy) in 6 of them, by at most 0.8 eV. The larger ones among them had had about 50 to 65 starts on PET-MAD, where later ones have 112."], "adsorption_energy_eV": {"reaction": "I(g) → I*", "unpaired_electrons_in_the_gas": 1, "rev-vdW-DF2": -2.94, "r²SCAN+rVV10": -2.99, "optB88-vdW": -2.98, "RPBE": -2.48, "range": "0.51 eV, 18% of their mean size (0.05 eV without RPBE)", "signs": "agree"}, "formation_energy_eV": {"reaction": "HI(g) → I* + 0.5 H2(g)", "rev-vdW-DF2": -1.81, "r²SCAN+rVV10": -1.89, "optB88-vdW": -1.9, "RPBE": -1.44, "range": "0.46 eV, 26% of their mean size (0.09 eV without RPBE)", "signs": "agree"}, "desorption": {"about": "Whole, by detailed balance with an ideal gas, assuming that every collision sticks with no barrier, on 15 sites a nm². It may react sooner. The adsorbate's atoms vibrate harmonically on a rigid slab, with imaginary modes and those under 50 cm⁻¹ raised to that, which understates the entropy of what is loosely bound.", "°C": [200, 300, 400], "rev-vdW-DF2_zero_point_change_on_adsorbing_eV": 0.01, "free_energy_of_adsorption_at_10_Pa_eV": {"rev-vdW-DF2": [-1.95, -1.75, -1.54], "r²SCAN+rVV10": [-2.0, -1.8, -1.59], "optB88-vdW": [-1.99, -1.79, -1.59], "RPBE": [-1.49, -1.29, -1.08]}, "log10_rate_constant_per_s": {"rev-vdW-DF2": [-16.9, -11.6, -7.8], "r²SCAN+rVV10": [-17.4, -12.0, -8.1], "optB88-vdW": [-17.4, -11.9, -8.1], "RPBE": [-12.0, -7.5, -4.3], "range": [5.4, 4.5, 3.8], "range_without_RPBE": [0.5, 0.4, 0.3]}}, "in_rev-vdW-DF2": {"bonded": "I to 1 Hf", "bonds_to_the_slab_Å": {"I1–Hf(s)": [2.77]}, "bader_charge_e": -0.52, "work_function_eV": {"clean": 4.4, "with_it": 4.9}, "d_band_centre_of_the_bonded_atoms_when_clean_eV": 1.36, "largest_move_of_a_slab_atom_Å": 0.25, "wavenumbers_cm-1": "22 31 129", "poses_and_their_eV_above_it_on_the_structures_mesh": [["I to 1 Hf", 0.0], ["I to 2 Hf", 0.03], ["I to 2 Hf", 0.1], ["I to 2 Hf", 0.11]], "structure_Å": "I1 0.00 0.00 2.56; Hf(s) 0.24 -0.24 -0.19"}, "run_times": ["a search for a fragment's poses with the learned potential PET-MAD (49 atoms): 28 s on 16 vCPUs (Intel Xeon).", "relaxations with a learned potential, and not DFT (49 atoms): 4 s on one shared H100.", "rev-vdW-DF2 relaxation of a slab, 6 runs (48 to 49 atoms): 25 to 134 s each on 16 vCPUs (AMD EPYC, Intel Xeon).", "rev-vdW-DF2 single point on a slab, with a search for lower electronic states, 4 runs (48 to 49 atoms): 25 to 248 s each on 16 vCPUs (AMD EPYC, Intel Xeon).", "r²SCAN+rVV10 single point on a slab, with a search for lower electronic states, 2 runs (48 to 49 atoms): 90 to 131 s each on 16 vCPUs (AMD EPYC).", "optB88-vdW single point on a slab, with a search for lower electronic states, 2 runs (48 to 49 atoms): 50 to 67 s each on 16 vCPUs (AMD EPYC).", "RPBE single point on a slab, with a search for lower electronic states, 2 runs (48 to 49 atoms): 24 to 28 s each on 16 vCPUs (AMD EPYC).", "rev-vdW-DF2 force constants of an adsorbate by finite differences in the DFT code (49 atoms): 63 s on 16 vCPUs (AMD EPYC)."]}